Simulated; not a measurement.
{"formula": "BaFe3(CO3)4", "space_group": "R3", "property": "a calculation that gave no result", "of": {"calculation": "the dielectric response"}, "method": {"name": "the dielectric response, for the crystal as relaxed in r²SCAN+U (U = 2.5 eV on Fe)", "program": "dft"}, "notes": ["Perturbation theory here doesn't take r²SCAN+U with spin. So this calculation moves atoms for the vibrations and the Born charges, and takes the electronic permittivity from HSE06, or failing that from PBEsol. It also repeats the whole in PBEsol, for comparison.", "The remaining notes are on the crystal's structure and ground state.", "In our tests on oxides, the gap in r²SCAN with a U missed measured ones by 0.5 eV on average, and was about as often too wide as too narrow.", "r²SCAN+U can choose the wrong magnetic order, or give one to a crystal that really has none.", "With a U, an order of the d orbitals can distort a crystal far more than it really does."], "caution": "The crystal's structure or ground state is in some doubt; see the notes after the results.", "structure": {"cell": {"a": 9.743, "c": 8.266}, "sites": [["Ba", "3a", 0, 0, 0], ["Fe", "9b", 0.0087, 0.55, 0.0281], ["C", "3a", 0, 0, 0.5325], ["C", "9b", 0.1227, 0.3401, 0.8643], ["O", "9b", 0.0033, 0.1936, 0.2234], ["O", "9b", 0.0121, 0.5918, 0.5425], ["O", "9b", 0.1135, 0.4362, 0.4961], ["O", "9b", 0.1335, 0.1318, 0.5331]], "relaxed_in": "r²SCAN+U (U = 2.5 eV on Fe)", "starting_structure": "a calculated one from the Alexandria database"}, "ground_state": {"method": "r²SCAN+U", "program": "dft", "energy_above_hull_meV_per_atom": 46, "magnetic_order": "antiferromagnetic"}, "notes_on_the_results": {"notes": ["It was stopped before it finished.", "The remaining notes are on the crystal's structure and ground state.", "The crystal's relaxation began in space group R32 with 20 atoms in the primitive cell, and didn't keep that symmetry."]}, "run_times": {"this_calculation": ["r²SCAN+U finite-difference Γ-point phonons with their ground state, unfinished (40 atoms, 24 k-points, spin-polarised): 5.0 h on 16 vCPUs (AMD EPYC)."]}}